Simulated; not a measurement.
{"formula": "Sc6Ru5Ga", "space_group": "Immm", "property": "orbital make-up of the electronic states", "method": {"name": "r²SCAN, with Löwdin's projections of the states", "program": "our DFT code", "known_error": "In our tests on 61 crystals, our DFT code and VASP agreed within 0.05 eV on a centre and 1 point on a share nine times in ten, but another choice of orbitals often changes a share by 10 to 60% of itself, and typically moves a centre by 0.1 eV, or by 0.3 for an early metal's d and 0.7 for a metal's p."}, "notes": ["Our DFT code projects the states on free atoms' orbitals, made orthogonal by Löwdin's method, and our own script averages over energy, so counts and shares are approximate.", "A shell's centre is the mean energy of the middle 80% of its filled states, over all its element's atoms, and its marks are the means around their 10% and 90% points. Its count includes its share of the bonds, so a formally empty shell has one too.", "Energies are from the Fermi level, and states are counted down to −12 eV, or −17 for Sc 3d, Ga 4s and Ga 4p. A shell may have gaps between its marks, so its centre is a mean and needn't be a level. Weight in a distant band can pull a mark far out, and the centre too.", "Densities of states are of both spins, and are converged to about 5%, except beside narrow peaks and in dips. Those at the Fermi level are averaged over about 0.1 eV, so beside a steep edge they take in its tail.", "The rest of the states lies in shells that aren't named, such as most elements' outer s, or in no orbital, as between the atoms. Most metals' empty p shells aren't projected on, so their neighbours' counts and shares take in part of that weight.", "The d shell of Sc is wide enough to take in part of the neighbours' states, so its weight in the filled states and at the Fermi level can be too high."], "structure": {"cell": {"a": 4.54, "b": 6.467, "c": 13.579}, "sites": [["Sc", "4g", 0, 0.236, 0], ["Sc", "8l", 0, 0.257, 0.3286], ["Ru", "2b", 0, 0.5, 0.5], ["Ru", "4i", 0, 0, 0.1674], ["Ru", "4j", 0.5, 0, 0.338], ["Ga", "2c", 0.5, 0.5, 0]], "relaxed_in": "r²SCAN", "starting_structure": "a calculated one from the Alexandria database"}, "values": {"filled_shells": {"Sc 3d": {"electrons_per_atom": 1.8, "centre_eV": -1.88, "lower_mark_eV": -3.4, "upper_mark_eV": -0.5}, "Ru 4d": {"electrons_per_atom": 7.5, "centre_eV": -1.81, "lower_mark_eV": -3.1, "upper_mark_eV": -0.7}, "Ga 4s": {"electrons_per_atom": 1.2, "centre_eV": -6.75, "lower_mark_eV": -7.4, "upper_mark_eV": -3.1}, "Ga 4p": {"electrons_per_atom": 2.6, "centre_eV": -2.36, "lower_mark_eV": -4.1, "upper_mark_eV": -0.5}}, "states_at_the_fermi_level_per_eV_per_atom": 0.36, "mean_states_per_eV_per_atom_in_ranges_from_the_fermi_level": {"−1.5 to 0 eV": 1.17, "−0.3 to 0 eV": 0.51, "0 to 0.3 eV": 0.3, "0 to 1.5 eV": 0.34}, "shares_at_the_fermi_level_percent": {"Sc 3d": 39, "Ru 4d": 28, "Ga 4p": 8, "Ga 4s": 1, "the rest": 24}, "states_at_the_fermi_level_per_eV_per_atom_of_its_element": {"Sc 3d": 0.28, "Ru 4d": 0.25, "Ga 4s": 0.032, "Ga 4p": 0.34}}, "ground_state": {"method": "r²SCAN", "program": "our DFT code", "energy_above_hull_meV_per_atom": 0, "magnetic_order": "none"}, "notes_on_the_results": {"notes": ["Within 1.5 eV of the Fermi level the density of states, per eV and atom and averaged over about 0.1 eV, is highest (1.67) at −0.95 eV. Within 1.5 eV of the Fermi level it is lowest (0.13) at +1.15 eV."]}, "run_times": {"this_property": ["Our DFT code, r²SCAN single point with density of states (12 atoms, 8×8×8 k-mesh, 15×15×15 k-mesh for the density of states): 60 s on 16 vCPUs (AMD EPYC)."]}}